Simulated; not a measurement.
{"material": "amorphous P₂Si₂O₉ on 4H-SiC", "family": "amorphous insulators on GaN and silicon carbide", "design": {"channel": "4H-SiC", "host": "P", "guest": "Si", "share": 0.5, "nitrogen": 0}, "what": "one periodic stack of amorphous P₂Si₂O₉ and 4H-SiC(0001), with two interfaces", "formula": "C120H24O84P16Si136", "method": "Quenched from the melt with the learned potential PET-MAD, and partly relaxed in r²SCAN with the channel's inner planes held. The barriers use this stack's line-up, HSE06 edges for the channel, and dielectric-dependent PBE0 edges for the vibrating glass. The channel is two mirrored halves, whose backs are capped with hydrogen and face each other across a gap.", "check_against_measurements": {"summary": "Barriers for holes were compared with 18 photoemission values from three groups, mostly of simple oxides on GaN. A change of insulator within one group's values was 0.63 eV off, against 1.03 eV for predicting no change, but among the metal oxides alone it was hardly better than predicting no change. Barriers for electrons failed the same check (1.6 eV off, no better than no change), and oxynitrides, the interface's own dipole and the other properties are unchecked.", "properties": {"barrier for holes": {"bar": "missed, with an error in a change of 0.63 eV, where 0.5 was allowed and predicting no change gives 1.03", "least_change_taken_as_resolved": "0.65 eV"}}, "failed": {"barrier for electrons": "an error in a change of 1.63 eV, against a bar of 0.50 and 1.60 for predicting no change"}}, "known_limit": "Against 12 measured cases on GaN and SiC, ten of this method's conduction edges were within about 0.8 eV, as often high as low. MgO's was about 3 eV too low, and that of an oxide of Al and Ti 1.5 eV too high. So a change in the barrier for electrons between insulators was no better than predicting none.", "caveats": ["By our own rule, a cell is partly crystallised if its cations' strongest Bragg peak is over half a perfect crystal's. Glassy ones have 0.15 to 0.4 of it, and some lie between.", "The hybrid's gaps of these glasses can miss those of real films by about 2 eV either way. Silica's is 9.9 eV against a measured 8.9 (Afanas'ev and Stesmans, 2000), and MgO's barriers on GaN are 2.3 eV for holes and 0.1 for electrons, against a measured 1.2 and 2.8 (Supardan and colleagues, 2019)."], "against_photoemission": "This very pair wasn't compared. In the check's SiO₂ on 4H-SiC, the insulator's conduction edge over the channel's valence edge is 0.13 eV above one group's measured value, and the barrier for holes is 0.88 eV above one group's measured value. This design may miss by another amount.", "quench_ps": 13.8, "partly_crystallised": false, "strongest_bragg_peak_of_the_cations": 0.213, "barriers_ev": {"electrons": 4.165, "holes": 1.9}, "r2scan_gap_at_one_k_point_ev": 2.204, "largest_force_left_ev_angstrom": 0.108, "structure_from_learned_potential": {"lattice_angstrom": [[9.228, 5.328, 0.0], [-9.228, 5.328, 0.0], [0.0, 0.0, 47.542]], "sites_fractional": [["Si", 0.0021, 0.503, 0.5775], ["Si", 0.1694, 0.8451, 0.5769], ["Si", 0.0014, 0.0005, 0.5742], ["Si", 0.168, 0.3317, 0.5768], ["Si", 0.3382, 0.6713, 0.577], ["Si", 0.3358, 0.171, 0.5726], ["Si", 0.4927, 0.4912, 0.5795], ["Si", 0.6725, 0.8466, 0.579], ["Si", 0.4996, 0.0053, 0.5744], ["Si", 0.6648, 0.3271, 0.5773], ["Si", 0.8327, 0.6702, 0.5795], ["Si", 0.8411, 0.1711, 0.5743], ["C", 0.17, 0.673, 0.5655], ["C", 0.3343, 0.0028, 0.5613], ["C", 0.1666, 0.1682, 0.5613], ["C", 0.3337, 0.5026, 0.5642], ["C", 0.5026, 0.8373, 0.5642], ["C", 0.5059, 0.3371, 0.5624], ["C", 0.6634, 0.669, 0.5674], ["C", 0.8353, 0.0017, 0.5622], ["C", 0.6704, 0.1676, 0.5624], ["C", 0.8322, 0.5007, 0.5658], ["C", 0.998, 0.8307, 0.5628], ["C", 0.0053, 0.3397, 0.5632], ["Si", 0.1673, 0.6677, 0.5242], ["Si", 0.333, 0.0, 0.5225], ["Si", 0.1662, 0.167, 0.5226], ["Si", 0.3336, 0.5005, 0.5241], ["Si", 0.5007, 0.8336, 0.5237], ["Si", 0.5019, 0.3349, 0.5233], ["Si", 0.6659, 0.6671, 0.5252], ["Si", 0.8331, 0.9995, 0.523], ["Si", 0.6671, 0.1671, 0.523], ["Si", 0.8326, 0.5002, 0.5245], ["Si", 0.9992, 0.8321, 0.5235], ["Si", 0.0014, 0.3348, 0.5234], ["C", 0.1667, 0.5, 0.5103], ["C", 0.3333, 0.8333, 0.5103], ["C", 0.1667, 1.0, 0.5103], ["C", 0.3333, 0.3333, 0.5103], ["C", 0.5, 0.6667, 0.5103], ["C", 0.5, 0.1667, 0.5103], ["C", 0.6667, 0.5, 0.5103], ["C", 0.8333, 0.8333, 0.5103], ["C", 0.6667, 1.0, 0.5103], ["C", 0.8333, 0.3333, 0.5103], ["C", 0.0, 0.6667, 0.5103], ["C", 0.0, 0.1667, 0.5103], ["Si", 0.1667, 0.5, 0.4705], ["Si", 0.3333, 0.8333, 0.4705], ["Si", 0.1667, 1.0, 0.4705], ["Si", 0.3333, 0.3333, 0.4705], ["Si", 0.5, 0.6667, 0.4705], ["Si", 0.5, 0.1667, 0.4705], ["Si", 0.6667, 0.5, 0.4705], ["Si", 0.8333, 0.8333, 0.4705], ["Si", 0.6667, 1.0, 0.4705], ["Si", 0.8333, 0.3333, 0.4705], ["Si", 0.0, 0.6667, 0.4705], ["Si", 0.0, 0.1667, 0.4705], ["C", 0.1667, 0.6667, 0.4572], ["C", 0.3333, 0.0, 0.4572], ["C", 0.1667, 0.1667, 0.4572], ["C", 0.3333, 0.5, 0.4572], ["C", 0.5, 0.8333, 0.4572], ["C", 0.5, 0.3333, 0.4572], ["C", 0.6667, 0.6667, 0.4572], ["C", 0.8333, 0.0, 0.4572], ["C", 0.6667, 0.1667, 0.4572], ["C", 0.8333, 0.5, 0.4572], ["C", 0.0, 0.8333, 0.4572], ["C", 0.0, 0.3333, 0.4572], ["Si", 0.1667, 0.6667, 0.4175], ["Si", 0.3333, 0.0, 0.4175], ["Si", 0.1667, 0.1667, 0.4175], ["Si", 0.3333, 0.5, 0.4175], ["Si", 0.5, 0.8333, 0.4175], ["Si", 0.5, 0.3333, 0.4175], ["Si", 0.6667, 0.6667, 0.4175], ["Si", 0.8333, 0.0, 0.4175], ["Si", 0.6667, 0.1667, 0.4175], ["Si", 0.8333, 0.5, 0.4175], ["Si", 0.0, 0.8333, 0.4175], ["Si", 0.0, 0.3333, 0.4175], ["C", 1.0, 0.5, 0.4044], ["C", 0.1667, 0.8333, 0.4044], ["C", 0.0, 0.0, 0.4044], ["C", 0.1667, 0.3333, 0.4044], ["C", 0.3333, 0.6667, 0.4044], ["C", 0.3333, 0.1667, 0.4044], ["C", 0.5, 0.5, 0.4044], ["C", 0.6667, 0.8333, 0.4044], ["C", 0.5, 1.0, 0.4044], ["C", 0.6667, 0.3333, 0.4044], ["C", 0.8333, 0.6667, 0.4044], ["C", 0.8333, 0.1667, 0.4044], ["Si", 1.0, 0.5, 0.3646], ["Si", 0.1667, 0.8333, 0.3646], ["Si", 0.0, 0.0, 0.3646], ["Si", 0.1667, 0.3333, 0.3646], ["Si", 0.3333, 0.6667, 0.3646], ["Si", 0.3333, 0.1667, 0.3646], ["Si", 0.5, 0.5, 0.3646], ["Si", 0.6667, 0.8333, 0.3646], ["Si", 0.5, 1.0, 0.3646], ["Si", 0.6667, 0.3333, 0.3646], ["Si", 0.8333, 0.6667, 0.3646], ["Si", 0.8333, 0.1667, 0.3646], ["C", 0.1667, 0.6667, 0.3513], ["C", 0.3333, 0.0, 0.3513], ["C", 0.1667, 0.1667, 0.3513], ["C", 0.3333, 0.5, 0.3513], ["C", 0.5, 0.8333, 0.3513], ["C", 0.5, 0.3333, 0.3513], ["C", 0.6667, 0.6667, 0.3513], ["C", 0.8333, 0.0, 0.3513], ["C", 0.6667, 0.1667, 0.3513], ["C", 0.8333, 0.5, 0.3513], ["C", 0.0, 0.8333, 0.3513], ["C", 0.0, 0.3333, 0.3513], ["H", 0.1667, 0.6667, 0.3288], ["H", 0.3333, 0.0, 0.3288], ["H", 0.1667, 0.1667, 0.3288], ["H", 0.3333, 0.5, 0.3288], ["H", 0.5, 0.8333, 0.3288], ["H", 0.5, 0.3333, 0.3288], ["H", 0.6667, 0.6667, 0.3288], ["H", 0.8333, 0.0, 0.3288], ["H", 0.6667, 0.1667, 0.3288], ["H", 0.8333, 0.5, 0.3288], ["H", 0.0, 0.8333, 0.3288], ["H", 0.0, 0.3333, 0.3288], ["Si", 0.0084, 0.502, 0.001], ["Si", 0.1668, 0.8349, 0.0037], ["Si", 0.9956, 0.999, 0.9982], ["Si", 0.1699, 0.332, 0.0009], ["Si", 0.3359, 0.6676, 0.0022], ["Si", 0.332, 0.1616, 1.0], ["Si", 0.5007, 0.5081, 0.9996], ["Si", 0.6636, 0.8332, 0.0011], ["Si", 0.4957, 0.9975, 0.002], ["Si", 0.6702, 0.3312, 0.9978], ["Si", 0.8366, 0.6644, 0.9989], ["Si", 0.8344, 0.1705, 0.9996], ["C", 0.1695, 0.6687, 0.0143], ["C", 0.3338, 0.0013, 0.0155], ["C", 0.1665, 0.1631, 0.0126], ["C", 0.3336, 0.4998, 0.0144], ["C", 0.4994, 0.8345, 0.0148], ["C", 0.5013, 0.3354, 0.0098], ["C", 0.6707, 0.6682, 0.013], ["C", 0.8315, 0.0017, 0.0123], ["C", 0.6649, 0.1652, 0.0128], ["C", 0.8359, 0.4973, 0.0122], ["C", 0.9981, 0.8335, 0.013], ["C", 0.0026, 0.333, 0.0135], ["Si", 0.1671, 0.6667, 0.0539], ["Si", 0.3336, 0.0006, 0.0543], ["Si", 0.1665, 0.1655, 0.0528], ["Si", 0.3334, 0.4998, 0.0535], ["Si", 0.5, 0.8339, 0.0539], ["Si", 0.5004, 0.3339, 0.052], ["Si", 0.6677, 0.6669, 0.0528], ["Si", 0.8331, 0.0004, 0.0526], ["Si", 0.6665, 0.1665, 0.0529], ["Si", 0.8335, 0.4992, 0.0526], ["Si", 0.9989, 0.8335, 0.053], ["Si", 0.0003, 0.3331, 0.0532], ["C", 0.1667, 0.5, 0.0661], ["C", 0.3333, 0.8333, 0.0661], ["C", 0.1667, 1.0, 0.0661], ["C", 0.3333, 0.3333, 0.0661], ["C", 0.5, 0.6667, 0.0661], ["C", 0.5, 0.1667, 0.0661], ["C", 0.6667, 0.5, 0.0661], ["C", 0.8333, 0.8333, 0.0661], ["C", 0.6667, 1.0, 0.0661], ["C", 0.8333, 0.3333, 0.0661], ["C", 0.0, 0.6667, 0.0661], ["C", 0.0, 0.1667, 0.0661], ["Si", 0.1667, 0.5, 0.1059], ["Si", 0.3333, 0.8333, 0.1059], ["Si", 0.1667, 1.0, 0.1059], ["Si", 0.3333, 0.3333, 0.1059], ["Si", 0.5, 0.6667, 0.1059], ["Si", 0.5, 0.1667, 0.1059], ["Si", 0.6667, 0.5, 0.1059], ["Si", 0.8333, 0.8333, 0.1059], ["Si", 0.6667, 1.0, 0.1059], ["Si", 0.8333, 0.3333, 0.1059], ["Si", 0.0, 0.6667, 0.1059], ["Si", 0.0, 0.1667, 0.1059], ["C", 0.1667, 0.6667, 0.1192], ["C", 0.3333, 0.0, 0.1192], ["C", 0.1667, 0.1667, 0.1192], ["C", 0.3333, 0.5, 0.1192], ["C", 0.5, 0.8333, 0.1192], ["C", 0.5, 0.3333, 0.1192], ["C", 0.6667, 0.6667, 0.1192], ["C", 0.8333, 0.0, 0.1192], ["C", 0.6667, 0.1667, 0.1192], ["C", 0.8333, 0.5, 0.1192], ["C", 0.0, 0.8333, 0.1192], ["C", 0.0, 0.3333, 0.1192], ["Si", 0.1667, 0.6667, 0.1589], ["Si", 0.3333, 0.0, 0.1589], ["Si", 0.1667, 0.1667, 0.1589], ["Si", 0.3333, 0.5, 0.1589], ["Si", 0.5, 0.8333, 0.1589], ["Si", 0.5, 0.3333, 0.1589], ["Si", 0.6667, 0.6667, 0.1589], ["Si", 0.8333, 0.0, 0.1589], ["Si", 0.6667, 0.1667, 0.1589], ["Si", 0.8333, 0.5, 0.1589], ["Si", 0.0, 0.8333, 0.1589], ["Si", 0.0, 0.3333, 0.1589], ["C", 1.0, 0.5, 0.172], ["C", 0.1667, 0.8333, 0.172], ["C", 0.0, 0.0, 0.172], ["C", 0.1667, 0.3333, 0.172], ["C", 0.3333, 0.6667, 0.172], ["C", 0.3333, 0.1667, 0.172], ["C", 0.5, 0.5, 0.172], ["C", 0.6667, 0.8333, 0.172], ["C", 0.5, 1.0, 0.172], ["C", 0.6667, 0.3333, 0.172], ["C", 0.8333, 0.6667, 0.172], ["C", 0.8333, 0.1667, 0.172], ["Si", 1.0, 0.5, 0.2118], ["Si", 0.1667, 0.8333, 0.2118], ["Si", 0.0, 0.0, 0.2118], ["Si", 0.1667, 0.3333, 0.2118], ["Si", 0.3333, 0.6667, 0.2118], ["Si", 0.3333, 0.1667, 0.2118], ["Si", 0.5, 0.5, 0.2118], ["Si", 0.6667, 0.8333, 0.2118], ["Si", 0.5, 1.0, 0.2118], ["Si", 0.6667, 0.3333, 0.2118], ["Si", 0.8333, 0.6667, 0.2118], ["Si", 0.8333, 0.1667, 0.2118], ["C", 0.1667, 0.6667, 0.2251], ["C", 0.3333, 0.0, 0.2251], ["C", 0.1667, 0.1667, 0.2251], ["C", 0.3333, 0.5, 0.2251], ["C", 0.5, 0.8333, 0.2251], ["C", 0.5, 0.3333, 0.2251], ["C", 0.6667, 0.6667, 0.2251], ["C", 0.8333, 0.0, 0.2251], ["C", 0.6667, 0.1667, 0.2251], ["C", 0.8333, 0.5, 0.2251], ["C", 0.0, 0.8333, 0.2251], ["C", 0.0, 0.3333, 0.2251], ["H", 0.1667, 0.6667, 0.2476], ["H", 0.3333, 0.0, 0.2476], ["H", 0.1667, 0.1667, 0.2476], ["H", 0.3333, 0.5, 0.2476], ["H", 0.5, 0.8333, 0.2476], ["H", 0.5, 0.3333, 0.2476], ["H", 0.6667, 0.6667, 0.2476], ["H", 0.8333, 0.0, 0.2476], ["H", 0.6667, 0.1667, 0.2476], ["H", 0.8333, 0.5, 0.2476], ["H", 0.0, 0.8333, 0.2476], ["H", 0.0, 0.3333, 0.2476], ["O", 0.3452, 0.3115, 0.7446], ["Si", 0.1161, 0.9758, 0.6291], ["Si", 0.3528, 0.1689, 0.7375], ["O", 0.8279, 0.5403, 0.7451], ["Si", 0.8782, 0.711, 0.6473], ["O", 0.4923, 0.0186, 0.6087], ["O", 0.9888, 0.8183, 0.7431], ["O", 0.1432, 0.6692, 0.9236], ["O", 0.7723, 0.7141, 0.7727], ["O", 0.3347, 0.7072, 0.7083], ["O", 0.1771, 0.3164, 0.6106], ["Si", 0.9321, 0.1055, 0.6884], ["O", 0.2259, 0.9146, 0.8301], ["O", 0.578, 0.6937, 0.8118], ["O", 0.8329, 0.6779, 0.6141], ["P", 0.5561, 0.8337, 0.8096], ["P", 0.0589, 0.9616, 0.7617], ["O", 0.6597, 0.275, 0.6978], ["O", 0.1311, 0.103, 0.827], ["O", 0.9372, 0.6825, 0.9148], ["O", 0.4997, 0.9979, 0.7059], ["O", 0.3605, 0.692, 0.6129], ["O", 0.3191, 0.3629, 0.6586], ["O", 0.6148, 0.8599, 0.7775], ["O", 0.1904, 0.6094, 0.6533], ["P", 0.4942, 0.6818, 0.952], ["O", 0.4684, 0.1548, 0.6512], ["O", 0.3558, 0.6729, 0.9678], ["O", 0.8052, 0.1514, 0.8662], ["O", 0.0727, 0.4999, 0.7094], ["O", 0.8265, 0.0044, 0.9111], ["O", 0.0592, 0.894, 0.7914], ["O", 0.0883, 0.2581, 0.6906], ["Si", 0.7333, 0.0618, 0.8962], ["O", 0.7428, 0.6979, 0.7208], ["O", 0.9825, 0.0016, 0.965], ["O", 0.6715, 0.5283, 0.926], ["O", 0.4248, 0.5022, 0.7028], ["O", 0.4426, 0.622, 0.657], ["O", 0.6882, 0.8938, 0.6132], ["P", 0.5286, 0.1587, 0.7098], ["O", 0.4889, 0.6941, 0.922], ["O", 0.2209, 0.0311, 0.7526], ["P", 0.0642, 0.5172, 0.9346], ["P", 0.1896, 0.3176, 0.9339], ["O", 0.918, 0.5886, 0.657], ["O", 0.9038, 0.4108, 0.9267], ["O", 0.9003, 0.959, 0.7037], ["Si", 0.4739, 0.8468, 0.694], ["O", 0.0758, 0.629, 0.8413], ["O", 0.1726, 0.6898, 0.7489], ["O", 0.056, 0.1772, 0.9261], ["Si", 0.7569, 0.8074, 0.6956], ["O", 0.8719, 0.0494, 0.6565], ["O", 0.6833, 0.9554, 0.8284], ["P", 0.3503, 0.6843, 0.645], ["O", 0.4528, 0.445, 0.6122], ["O", 0.9999, 0.9896, 0.6081], ["O", 0.0727, 0.95, 0.9167], ["O", 0.1598, 0.824, 0.879], ["P", 0.6542, 0.057, 0.8499], ["O", 0.4993, 0.5483, 0.9662], ["P", 0.1051, 0.9581, 0.8222], ["Si", 0.7738, 0.2663, 0.9432], ["O", 0.1815, 0.3318, 0.9673], ["O", 0.5834, 0.129, 0.8374], ["O", 0.0503, 0.5174, 0.9674], ["O", 0.5849, 0.9564, 0.8775], ["O", 0.8616, 0.1753, 0.6081], ["O", 0.1861, 0.8504, 0.9692], ["O", 0.6819, 0.3151, 0.9637], ["Si", 0.0109, 0.5195, 0.6453], ["O", 0.2478, 0.4974, 0.7413], ["O", 0.5065, 0.17, 0.7433], ["O", 0.6711, 0.104, 0.6452], ["O", 0.327, 0.1212, 0.9651], ["O", 0.1764, 0.8819, 0.6105], ["O", 0.6905, 0.1505, 0.9191], ["Si", 0.1085, 0.8181, 0.9112], ["O", 0.5064, 0.5842, 0.7569], ["O", 0.7709, 0.7457, 0.6658], ["O", 0.2945, 0.9395, 0.9241], ["O", 0.3357, 0.1781, 0.6061], ["P", 0.4553, 0.485, 0.6712], ["O", 0.4238, 0.8337, 0.66], ["Si", 0.9499, 0.9854, 0.9294], ["O", 0.4142, 0.8133, 0.8158], ["P", 0.1117, 0.7749, 0.8483], ["O", 0.0061, 0.5041, 0.6118], ["O", 0.0287, 0.8581, 0.653], ["O", 0.5914, 0.4887, 0.667], ["P", 0.8323, 0.6777, 0.745], ["O", 0.9906, 0.8244, 0.8415], ["P", 0.321, 0.9788, 0.9544], ["Si", 0.2969, 0.2822, 0.6271], ["O", 0.3739, 0.1476, 0.7037], ["O", 0.1527, 0.4458, 0.9257], ["P", 0.8052, 0.6602, 0.9326], ["O", 0.9568, 0.3729, 0.6622], ["O", 0.4617, 0.9872, 0.9667], ["O", 0.8395, 0.1952, 0.9655], ["O", 0.6265, 0.8182, 0.9674], ["P", 0.5653, 0.1471, 0.6308], ["Si", 0.9922, 0.3427, 0.6938], ["Si", 0.7756, 0.0487, 0.6308], ["O", 0.8548, 0.6527, 0.9654], ["P", 0.2033, 0.6067, 0.7289], ["O", 0.3314, 0.3535, 0.9238], ["Si", 0.6185, 0.7054, 0.7779], ["Si", 0.3837, 0.4719, 0.736], ["O", 0.1918, 0.1266, 0.6452], ["O", 0.6551, 0.2901, 0.612], ["O", 0.8517, 0.1878, 0.7035], ["O", 0.9932, 0.0521, 0.761], ["O", 0.6158, 0.8302, 0.6967], ["O", 0.8125, 0.8065, 0.9334]]}, "structure_after_r2scan": {"lattice_angstrom": [[9.228, 5.328, 0.0], [-9.228, 5.328, 0.0], [0.0, 0.0, 47.542]], "sites_fractional": [["Si", 0.9995, 0.5003, 0.5773], ["Si", 0.167, 0.8425, 0.5765], ["Si", 0.9993, 0.9981, 0.5741], ["Si", 0.1659, 0.3292, 0.5765], ["Si", 0.3352, 0.6688, 0.5771], ["Si", 0.3338, 0.1686, 0.5724], ["Si", 0.4907, 0.4889, 0.5796], ["Si", 0.6699, 0.8438, 0.5786], ["Si", 0.4975, 0.0034, 0.5743], ["Si", 0.6635, 0.3253, 0.5769], ["Si", 0.8308, 0.6679, 0.579], ["Si", 0.8388, 0.1684, 0.5743], ["C", 0.1677, 0.6706, 0.5655], ["C", 0.3325, 0.0006, 0.5612], ["C", 0.1645, 0.1657, 0.5611], ["C", 0.332, 0.5011, 0.5643], ["C", 0.4998, 0.835, 0.5642], ["C", 0.5043, 0.3353, 0.5623], ["C", 0.6616, 0.6669, 0.5674], ["C", 0.8337, 0.9998, 0.5621], ["C", 0.6688, 0.1655, 0.5622], ["C", 0.8306, 0.499, 0.5655], ["C", 0.9961, 0.8289, 0.5626], ["C", 0.003, 0.3373, 0.5632], ["Si", 0.1669, 0.6674, 0.5243], ["Si", 0.3327, 0.9997, 0.5226], ["Si", 0.1658, 0.1665, 0.5226], ["Si", 0.3333, 0.5003, 0.5242], ["Si", 0.5002, 0.8332, 0.5238], ["Si", 0.5018, 0.3346, 0.5233], ["Si", 0.6653, 0.6666, 0.5252], ["Si", 0.833, 0.9992, 0.5231], ["Si", 0.6669, 0.1666, 0.523], ["Si", 0.8323, 0.4998, 0.5245], ["Si", 0.999, 0.8318, 0.5234], ["Si", 0.0011, 0.3343, 0.5235], ["C", 0.1667, 0.5, 0.5103], ["C", 0.3333, 0.8333, 0.5103], ["C", 0.1667, 1.0, 0.5103], ["C", 0.3333, 0.3333, 0.5103], ["C", 0.5, 0.6667, 0.5103], ["C", 0.5, 0.1667, 0.5103], ["C", 0.6667, 0.5, 0.5103], ["C", 0.8333, 0.8333, 0.5103], ["C", 0.6667, 1.0, 0.5103], ["C", 0.8333, 0.3333, 0.5103], ["C", 0.0, 0.6667, 0.5103], ["C", 0.0, 0.1667, 0.5103], ["Si", 0.1667, 0.5, 0.4705], ["Si", 0.3333, 0.8333, 0.4705], ["Si", 0.1667, 1.0, 0.4705], ["Si", 0.3333, 0.3333, 0.4705], ["Si", 0.5, 0.6667, 0.4705], ["Si", 0.5, 0.1667, 0.4705], ["Si", 0.6667, 0.5, 0.4705], ["Si", 0.8333, 0.8333, 0.4705], ["Si", 0.6667, 1.0, 0.4705], ["Si", 0.8333, 0.3333, 0.4705], ["Si", 0.0, 0.6667, 0.4705], ["Si", 0.0, 0.1667, 0.4705], ["C", 0.1667, 0.6667, 0.4572], ["C", 0.3333, 0.0, 0.4572], ["C", 0.1667, 0.1667, 0.4572], ["C", 0.3333, 0.5, 0.4572], ["C", 0.5, 0.8333, 0.4572], ["C", 0.5, 0.3333, 0.4572], ["C", 0.6667, 0.6667, 0.4572], ["C", 0.8333, 0.0, 0.4572], ["C", 0.6667, 0.1667, 0.4572], ["C", 0.8333, 0.5, 0.4572], ["C", 0.0, 0.8333, 0.4572], ["C", 0.0, 0.3333, 0.4572], ["Si", 0.1667, 0.6667, 0.4175], ["Si", 0.3333, 0.0, 0.4175], ["Si", 0.1667, 0.1667, 0.4175], ["Si", 0.3333, 0.5, 0.4175], ["Si", 0.5, 0.8333, 0.4175], ["Si", 0.5, 0.3333, 0.4175], ["Si", 0.6667, 0.6667, 0.4175], ["Si", 0.8333, 0.0, 0.4175], ["Si", 0.6667, 0.1667, 0.4175], ["Si", 0.8333, 0.5, 0.4175], ["Si", 0.0, 0.8333, 0.4175], ["Si", 0.0, 0.3333, 0.4175], ["C", 1.0, 0.5, 0.4044], ["C", 0.1667, 0.8333, 0.4044], ["C", 0.0, 0.0, 0.4044], ["C", 0.1667, 0.3333, 0.4044], ["C", 0.3333, 0.6667, 0.4044], ["C", 0.3333, 0.1667, 0.4044], ["C", 0.5, 0.5, 0.4044], ["C", 0.6667, 0.8333, 0.4044], ["C", 0.5, 1.0, 0.4044], ["C", 0.6667, 0.3333, 0.4044], ["C", 0.8333, 0.6667, 0.4044], ["C", 0.8333, 0.1667, 0.4044], ["Si", 1.0, 0.5, 0.3646], ["Si", 0.1667, 0.8333, 0.3646], ["Si", 0.0, 0.0, 0.3646], ["Si", 0.1667, 0.3333, 0.3646], ["Si", 0.3333, 0.6667, 0.3646], ["Si", 0.3333, 0.1667, 0.3646], ["Si", 0.5, 0.5, 0.3646], ["Si", 0.6667, 0.8333, 0.3646], ["Si", 0.5, 1.0, 0.3646], ["Si", 0.6667, 0.3333, 0.3646], ["Si", 0.8333, 0.6667, 0.3646], ["Si", 0.8333, 0.1667, 0.3646], ["C", 0.1667, 0.6667, 0.3513], ["C", 0.3333, 0.0, 0.3513], ["C", 0.1667, 0.1667, 0.3513], ["C", 0.3333, 0.5, 0.3513], ["C", 0.5, 0.8333, 0.3513], ["C", 0.5, 0.3333, 0.3513], ["C", 0.6667, 0.6667, 0.3513], ["C", 0.8333, 0.0, 0.3513], ["C", 0.6667, 0.1667, 0.3513], ["C", 0.8333, 0.5, 0.3513], ["C", 0.0, 0.8333, 0.3513], ["C", 0.0, 0.3333, 0.3513], ["H", 0.1667, 0.6667, 0.3288], ["H", 0.3333, 0.0, 0.3288], ["H", 0.1667, 0.1667, 0.3288], ["H", 0.3333, 0.5, 0.3288], ["H", 0.5, 0.8333, 0.3288], ["H", 0.5, 0.3333, 0.3288], ["H", 0.6667, 0.6667, 0.3288], ["H", 0.8333, 0.0, 0.3288], ["H", 0.6667, 0.1667, 0.3288], ["H", 0.8333, 0.5, 0.3288], ["H", 0.0, 0.8333, 0.3288], ["H", 0.0, 0.3333, 0.3288], ["Si", 0.0073, 0.5013, 0.0007], ["Si", 0.1655, 0.8336, 0.0034], ["Si", 0.9944, 0.998, 0.9981], ["Si", 0.1687, 0.3314, 0.0006], ["Si", 0.3349, 0.6662, 0.0018], ["Si", 0.3309, 0.1609, 0.9997], ["Si", 0.4999, 0.5062, 0.9996], ["Si", 0.6627, 0.8321, 0.0008], ["Si", 0.495, 0.9969, 0.0016], ["Si", 0.6697, 0.3307, 0.9977], ["Si", 0.8356, 0.6642, 0.9989], ["Si", 0.8335, 0.1698, 0.9992], ["C", 0.1687, 0.6678, 0.0141], ["C", 0.3329, 0.0003, 0.0153], ["C", 0.1655, 0.1626, 0.0124], ["C", 0.3325, 0.4985, 0.0142], ["C", 0.4987, 0.8339, 0.0145], ["C", 0.5006, 0.3341, 0.0097], ["C", 0.6698, 0.6673, 0.013], ["C", 0.8306, 0.001, 0.0121], ["C", 0.6643, 0.1645, 0.0127], ["C", 0.8354, 0.4972, 0.0121], ["C", 0.9976, 0.8331, 0.0129], ["C", 0.0018, 0.3325, 0.0132], ["Si", 0.1671, 0.6665, 0.0536], ["Si", 0.3334, 0.0004, 0.054], ["Si", 0.1663, 0.1653, 0.0525], ["Si", 0.3331, 0.4996, 0.0533], ["Si", 0.4998, 0.8338, 0.0536], ["Si", 0.5002, 0.3336, 0.0519], ["Si", 0.6677, 0.6668, 0.0527], ["Si", 0.8328, 0.0003, 0.0524], ["Si", 0.6663, 0.1662, 0.0527], ["Si", 0.8334, 0.499, 0.0524], ["Si", 0.9989, 0.8335, 0.0528], ["Si", 0.0001, 0.3329, 0.0529], ["C", 0.1667, 0.5, 0.0661], ["C", 0.3333, 0.8333, 0.0661], ["C", 0.1667, 1.0, 0.0661], ["C", 0.3333, 0.3333, 0.0661], ["C", 0.5, 0.6667, 0.0661], ["C", 0.5, 0.1667, 0.0661], ["C", 0.6667, 0.5, 0.0661], ["C", 0.8333, 0.8333, 0.0661], ["C", 0.6667, 1.0, 0.0661], ["C", 0.8333, 0.3333, 0.0661], ["C", 0.0, 0.6667, 0.0661], ["C", 0.0, 0.1667, 0.0661], ["Si", 0.1667, 0.5, 0.1059], ["Si", 0.3333, 0.8333, 0.1059], ["Si", 0.1667, 1.0, 0.1059], ["Si", 0.3333, 0.3333, 0.1059], ["Si", 0.5, 0.6667, 0.1059], ["Si", 0.5, 0.1667, 0.1059], ["Si", 0.6667, 0.5, 0.1059], ["Si", 0.8333, 0.8333, 0.1059], ["Si", 0.6667, 1.0, 0.1059], ["Si", 0.8333, 0.3333, 0.1059], ["Si", 0.0, 0.6667, 0.1059], ["Si", 0.0, 0.1667, 0.1059], ["C", 0.1667, 0.6667, 0.1192], ["C", 0.3333, 0.0, 0.1192], ["C", 0.1667, 0.1667, 0.1192], ["C", 0.3333, 0.5, 0.1192], ["C", 0.5, 0.8333, 0.1192], ["C", 0.5, 0.3333, 0.1192], ["C", 0.6667, 0.6667, 0.1192], ["C", 0.8333, 0.0, 0.1192], ["C", 0.6667, 0.1667, 0.1192], ["C", 0.8333, 0.5, 0.1192], ["C", 0.0, 0.8333, 0.1192], ["C", 0.0, 0.3333, 0.1192], ["Si", 0.1667, 0.6667, 0.1589], ["Si", 0.3333, 0.0, 0.1589], ["Si", 0.1667, 0.1667, 0.1589], ["Si", 0.3333, 0.5, 0.1589], ["Si", 0.5, 0.8333, 0.1589], ["Si", 0.5, 0.3333, 0.1589], ["Si", 0.6667, 0.6667, 0.1589], ["Si", 0.8333, 0.0, 0.1589], ["Si", 0.6667, 0.1667, 0.1589], ["Si", 0.8333, 0.5, 0.1589], ["Si", 0.0, 0.8333, 0.1589], ["Si", 0.0, 0.3333, 0.1589], ["C", 1.0, 0.5, 0.172], ["C", 0.1667, 0.8333, 0.172], ["C", 0.0, 0.0, 0.172], ["C", 0.1667, 0.3333, 0.172], ["C", 0.3333, 0.6667, 0.172], ["C", 0.3333, 0.1667, 0.172], ["C", 0.5, 0.5, 0.172], ["C", 0.6667, 0.8333, 0.172], ["C", 0.5, 1.0, 0.172], ["C", 0.6667, 0.3333, 0.172], ["C", 0.8333, 0.6667, 0.172], ["C", 0.8333, 0.1667, 0.172], ["Si", 1.0, 0.5, 0.2118], ["Si", 0.1667, 0.8333, 0.2118], ["Si", 0.0, 0.0, 0.2118], ["Si", 0.1667, 0.3333, 0.2118], ["Si", 0.3333, 0.6667, 0.2118], ["Si", 0.3333, 0.1667, 0.2118], ["Si", 0.5, 0.5, 0.2118], ["Si", 0.6667, 0.8333, 0.2118], ["Si", 0.5, 1.0, 0.2118], ["Si", 0.6667, 0.3333, 0.2118], ["Si", 0.8333, 0.6667, 0.2118], ["Si", 0.8333, 0.1667, 0.2118], ["C", 0.1667, 0.6667, 0.2251], ["C", 0.3333, 0.0, 0.2251], ["C", 0.1667, 0.1667, 0.2251], ["C", 0.3333, 0.5, 0.2251], ["C", 0.5, 0.8333, 0.2251], ["C", 0.5, 0.3333, 0.2251], ["C", 0.6667, 0.6667, 0.2251], ["C", 0.8333, 0.0, 0.2251], ["C", 0.6667, 0.1667, 0.2251], ["C", 0.8333, 0.5, 0.2251], ["C", 0.0, 0.8333, 0.2251], ["C", 0.0, 0.3333, 0.2251], ["H", 0.1667, 0.6667, 0.2476], ["H", 0.3333, 0.0, 0.2476], ["H", 0.1667, 0.1667, 0.2476], ["H", 0.3333, 0.5, 0.2476], ["H", 0.5, 0.8333, 0.2476], ["H", 0.5, 0.3333, 0.2476], ["H", 0.6667, 0.6667, 0.2476], ["H", 0.8333, 0.0, 0.2476], ["H", 0.6667, 0.1667, 0.2476], ["H", 0.8333, 0.5, 0.2476], ["H", 0.0, 0.8333, 0.2476], ["H", 0.0, 0.3333, 0.2476], ["O", 0.2939, 0.273, 0.7414], ["Si", 0.1099, 0.9681, 0.6291], ["Si", 0.3227, 0.1418, 0.7354], ["O", 0.7788, 0.5156, 0.7488], ["Si", 0.8711, 0.7035, 0.647], ["O", 0.4892, 0.018, 0.6085], ["O", 0.9533, 0.789, 0.7419], ["O", 0.1423, 0.6669, 0.9232], ["O", 0.7391, 0.7144, 0.7712], ["O", 0.3194, 0.6977, 0.7088], ["O", 0.1733, 0.3112, 0.6103], ["Si", 0.9157, 0.0893, 0.6888], ["O", 0.1958, 0.8309, 0.8266], ["O", 0.5539, 0.6159, 0.816], ["O", 0.8299, 0.6734, 0.6136], ["P", 0.4947, 0.7279, 0.8208], ["P", 0.0384, 0.9301, 0.7606], ["O", 0.6451, 0.2645, 0.6987], ["O", 0.2196, 0.0882, 0.8151], ["O", 0.9364, 0.6808, 0.915], ["O", 0.4904, 0.9881, 0.7065], ["O", 0.3533, 0.6866, 0.6132], ["O", 0.3076, 0.3539, 0.6584], ["O", 0.5209, 0.7706, 0.7875], ["O", 0.179, 0.6038, 0.6531], ["P", 0.4937, 0.6776, 0.952], ["O", 0.4679, 0.1582, 0.6506], ["O", 0.3552, 0.6704, 0.9673], ["O", 0.7569, 0.1002, 0.8643], ["O", 0.0638, 0.484, 0.709], ["O", 0.8232, 0.0064, 0.9119], ["O", 0.0474, 0.8555, 0.789], ["O", 0.0737, 0.2404, 0.6907], ["Si", 0.7134, 0.0446, 0.8977], ["O", 0.7132, 0.6737, 0.7194], ["O", 0.9783, 0.9972, 0.9647], ["O", 0.6718, 0.5255, 0.9258], ["O", 0.3923, 0.4852, 0.7039], ["O", 0.4256, 0.6112, 0.6579], ["O", 0.6826, 0.8895, 0.6127], ["P", 0.513, 0.1471, 0.71], ["O", 0.4891, 0.6867, 0.9219], ["O", 0.1927, 0.9927, 0.7476], ["P", 0.0629, 0.5149, 0.9342], ["P", 0.1881, 0.3156, 0.9336], ["O", 0.9071, 0.5782, 0.6565], ["O", 0.9026, 0.4082, 0.9261], ["O", 0.8808, 0.9415, 0.704], ["Si", 0.4592, 0.8358, 0.6944], ["O", 0.9794, 0.5954, 0.8506], ["O", 0.1465, 0.6755, 0.7479], ["O", 0.0552, 0.175, 0.9258], ["Si", 0.7386, 0.7902, 0.6949], ["O", 0.8611, 0.0367, 0.6565], ["O", 0.6228, 0.8621, 0.8371], ["P", 0.3391, 0.6777, 0.6452], ["O", 0.4494, 0.4412, 0.6123], ["O", 0.9954, 0.9843, 0.608], ["O", 0.0707, 0.9488, 0.9163], ["O", 0.1557, 0.8213, 0.8786], ["P", 0.598, 0.9814, 0.8537], ["O", 0.4985, 0.5448, 0.9661], ["P", 0.1308, 0.9324, 0.8172], ["Si", 0.7715, 0.2652, 0.9428], ["O", 0.1794, 0.3303, 0.9669], ["O", 0.5108, 0.0262, 0.838], ["O", 0.0488, 0.5157, 0.967], ["O", 0.5527, 0.9196, 0.8852], ["O", 0.8579, 0.1697, 0.6082], ["O", 0.1848, 0.849, 0.9687], ["O", 0.6821, 0.3157, 0.9635], ["Si", 0.001, 0.5097, 0.645], ["O", 0.236, 0.4939, 0.7437], ["O", 0.4811, 0.157, 0.7431], ["O", 0.6664, 0.0999, 0.645], ["O", 0.324, 0.1197, 0.9647], ["O", 0.1714, 0.877, 0.6102], ["O", 0.6853, 0.151, 0.9186], ["Si", 0.1076, 0.8168, 0.9112], ["O", 0.4798, 0.5271, 0.7594], ["O", 0.7606, 0.7357, 0.6648], ["O", 0.2936, 0.94, 0.9237], ["O", 0.3337, 0.1756, 0.6058], ["P", 0.4362, 0.4744, 0.6729], ["O", 0.4112, 0.8268, 0.6602], ["Si", 0.9476, 0.9838, 0.9293], ["O", 0.3523, 0.6743, 0.8328], ["P", 0.0737, 0.7507, 0.8508], ["O", 0.0002, 0.4975, 0.6115], ["O", 0.0218, 0.8499, 0.6529], ["O", 0.5752, 0.4828, 0.6708], ["P", 0.7935, 0.657, 0.7456], ["O", 0.0073, 0.8551, 0.8411], ["P", 0.3192, 0.978, 0.9542], ["Si", 0.2927, 0.2767, 0.6268], ["O", 0.3573, 0.1286, 0.7019], ["O", 0.1505, 0.4429, 0.925], ["P", 0.8038, 0.6586, 0.9325], ["O", 0.9496, 0.3625, 0.6616], ["O", 0.4606, 0.987, 0.9662], ["O", 0.837, 0.1933, 0.965], ["O", 0.6264, 0.8149, 0.9669], ["P", 0.5635, 0.1463, 0.6305], ["Si", 0.9807, 0.3282, 0.6932], ["Si", 0.7694, 0.0426, 0.6306], ["O", 0.8523, 0.654, 0.9653], ["P", 0.1876, 0.5954, 0.7292], ["O", 0.3297, 0.351, 0.9236], ["Si", 0.5744, 0.6505, 0.7819], ["Si", 0.3525, 0.4421, 0.7369], ["O", 0.1888, 0.1193, 0.6447], ["O", 0.6552, 0.2884, 0.6116], ["O", 0.8371, 0.1757, 0.7027], ["O", 0.9808, 0.0273, 0.7626], ["O", 0.5994, 0.8161, 0.6957], ["O", 0.8095, 0.804, 0.932]]}, "definitions": "The barrier for holes is the channel's valence edge less the insulator's, and that for electrons is the insulator's conduction edge less the channel's. By our own rule, the glass's valence edge passes over one filled level for every 20 anions, which in oxides usually puts it 0.2 to 0.7 eV under the highest, and with nitrogen can put it further. Its conduction edge passes over up to as many empty levels that are spread over fewer than ten atoms.", "run_times": ["r²SCAN and HSE06 on the channel's crystal (8 atoms): 8 s on 16 vCPUs (Intel Xeon).", "melt, quench and vibrations of the glass with PET-MAD, 6 runs (117 atoms): 1,514 to 3,008 s each on 4 vCPUs (AMD EPYC, Intel Xeon).", "r²SCAN relaxation of the glass in the DFT code, 6 runs (117 atoms): 183 to 1,057 s each on 16 vCPUs (AMD EPYC).", "levels of the glass in the DFT code, once with HSE06 and twice with dielectric-dependent PBE0, 6 runs (117 atoms): 254 to 480 s each on 16 vCPUs (AMD EPYC).", "melt and quench of the insulator on the channel with PET-MAD, 10 runs (284 atoms): 768 to 2,045 s each on 16 vCPUs (AMD EPYC, Intel Xeon).", "r²SCAN relaxation of the stack in the DFT code, 10 runs (380 atoms): 212 to 652 s each on 16 vCPUs (AMD EPYC, Intel Xeon)."]}